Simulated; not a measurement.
{"formula": "HfO2", "space_group": "P2_1/c", "property": "a dopant's or impurity's charge states, levels and formation energy", "of": {"defect": "interstitial W"}, "series": ["Guests between the atoms in HfO2 (P2_1/c)", "W between the atoms in different crystals"], "results": {"r²SCAN": {"method": {"name": "r²SCAN supercell at one k-point, searched from several starting structures in PBEsol, with more supplied afterwards, corrected for its size, and set against HSE06's band edges, with the energies of the states that are stable or nearly so from a larger supercell of 144 atoms", "program": "VASP 6.6.1 for the supercells and the alignment of the band edges, and our DFT code for the host's permittivities, gap in HSE06 and competing phases, with our own scripts for the search, the relaxations and the size correction", "known_error": "As it's run here, against 10 measured levels of interstitials (all in Si or Ge), this method was 0.08 eV off on average, or 7% of the gap (18% at worst), where guessing mid-gap is 27% off. Any that it didn't find in the gap (2) count as at its edge. That passed our mark. As it's run here, against 33 measured levels of 4d and 5d metals on a site (21 in Si or Ge), this method was 0.18 eV off on average, or 14% of the gap (35% at worst), and mostly too high, where guessing mid-gap is 26% off. Any that it didn't find in the gap (5) count as at its edge. That passed our mark. The tests of the method as it's run here weren't blind: the calculation, and our rules for which values count, were refined after results on those cases had been seen, though nothing was fitted to them. Formation energies were checked only for 8 interstitial 3d metals in Si, and were 0.43 eV (16%) from measured ones on average, and mostly too low.", "formation_energies": "They are VASP's, all lowered by 0.06 eV, which is our DFT code's difference from it on single points at a charge of +3, each with its own elements. That is because VASP's PAW files here are lighter. At a charge of +6 the shifted energy still lies about 0.49 eV above our DFT code's."}, "values": {"host_band_gap_in_HSE06_eV": 5.68, "stable_charges": [6, 5, 4, 3, 2, 1, 0, -1, -2, -4], "further_charges_may_be_stable": true, "transition_levels": [{"charges": "+6/+5", "above_valence_band_eV": 1.33, "below_conduction_band_eV": 4.35}, {"charges": "+5/+4", "above_valence_band_eV": 1.9, "below_conduction_band_eV": 3.79}, {"charges": "+4/+3", "above_valence_band_eV": 2.13, "below_conduction_band_eV": 3.56}, {"charges": "+3/+2", "above_valence_band_eV": 3.03, "below_conduction_band_eV": 2.66}, {"charges": "+2/+1", "above_valence_band_eV": 3.74, "below_conduction_band_eV": 1.95}, {"charges": "+1/0", "above_valence_band_eV": 4.32, "below_conduction_band_eV": 1.37}, {"charges": "0/-1", "above_valence_band_eV": 4.96, "below_conduction_band_eV": 0.73}, {"charges": "-1/-2", "above_valence_band_eV": 5.01, "below_conduction_band_eV": 0.68}, {"charges": "-2/-4", "above_valence_band_eV": 5.48, "below_conduction_band_eV": 0.21}], "formation_energy_with_fermi_level_at_valence_band_top_eV": {"+6": -8.81, "+5": -7.47, "+4": -5.58, "+3": -3.45, "+2": -0.42, "+1": 3.32, "0": 7.63, "-1": 12.59, "-2": 17.6, "-3": 23.21, "-4": 28.56}, "formation_energy_with_fermi_level_in_mid_gap_eV": 5.08, "growth_for_these_energies": {"favours_the_defect": "most", "chemical_potentials_from_elements_at_0_K_eV": {"W": 0.0}, "in_equilibrium_with": ["elemental W"]}, "unpaired_electrons": {"+6": 0, "+5": 1, "+4": null, "+3": 1, "+2": 0, "+1": 1, "0": 0, "-1": 1, "-2": 0, "-4": 0}, "capture_of_a_carrier": {"charge_before": 2, "captures": "hole", "zero_phonon_line_eV": 3.03, "relaxation_energy_eV": 0.86, "mean_phonon_energy_meV": 59, "huang_rhys_factor": 14.6, "classical_barrier_to_nonradiative_capture_eV": 1.36, "emission_peak_if_radiative_eV": 2.17, "emission_width_at_300_K_eV": 0.59}}, "bader_charges": {"method": "Bader's partition of r²SCAN's density in our DFT code, on VASP's structures and spins, in units of e. They are usually much smaller than formal charges.", "by_the_cell's_charge": {"+6": {"guest": 3.16, "nearest_neighbours": [{"element": "O", "count": 5, "mean_charge": -1.21, "in_the_perfect_crystal": -1.36}]}, "+5": {"guest": 2.67, "nearest_neighbours": [{"element": "O", "count": 7, "mean_charge": -1.28, "in_the_perfect_crystal": -1.36}]}, "+4": {"guest": 2.32, "nearest_neighbours": [{"element": "O", "count": 6, "mean_charge": -1.29, "in_the_perfect_crystal": -1.36}]}, "+3": {"guest": 1.98, "nearest_neighbours": [{"element": "O", "count": 7, "mean_charge": -1.32, "in_the_perfect_crystal": -1.36}]}, "+2": {"guest": 1.63, "nearest_neighbours": [{"element": "Hf", "count": 1, "mean_charge": 2.49, "in_the_perfect_crystal": 2.73}, {"element": "O", "count": 7, "mean_charge": -1.33, "in_the_perfect_crystal": -1.36}]}, "+1": {"guest": 1.22, "nearest_neighbours": [{"element": "O", "count": 6, "mean_charge": -1.35, "in_the_perfect_crystal": -1.36}]}, "0": {"guest": 0.88, "nearest_neighbours": [{"element": "Hf", "count": 1, "mean_charge": 2.51, "in_the_perfect_crystal": 2.73}, {"element": "O", "count": 6, "mean_charge": -1.35, "in_the_perfect_crystal": -1.36}]}, "−1": {"guest": 0.63, "nearest_neighbours": [{"element": "Hf", "count": 2, "mean_charge": 2.41, "in_the_perfect_crystal": 2.73}, {"element": "O", "count": 5, "mean_charge": -1.35, "in_the_perfect_crystal": -1.35}]}, "−2": {"guest": 0.38, "nearest_neighbours": [{"element": "Hf", "count": 2, "mean_charge": 2.38, "in_the_perfect_crystal": 2.73}, {"element": "O", "count": 5, "mean_charge": -1.35, "in_the_perfect_crystal": -1.35}]}, "−4": {"guest": -0.24, "nearest_neighbours": [{"element": "O", "count": 4, "mean_charge": -1.36, "in_the_perfect_crystal": -1.36}]}}}, "second_code": {"method": "Our DFT code repeated the stable states in r²SCAN as single points on VASP's structures and spins, with its own PAW files and its own energies of the elements. It then searched each for a lower electronic state, with the spin free and the atoms held. The structures, the band edges, any change in a larger supercell and any hydrogen-like estimate are taken from the first calculation, so those aren't checked.", "levels_above_valence_band": {"(+6/+5)": {"VASP_eV": 1.33, "dft_eV": 1.56, "difference_as_percent_of_the_gap": 4.0}, "(+5/+4)": {"VASP_eV": 1.9, "dft_eV": 1.92, "difference_as_percent_of_the_gap": 0.4}, "(+4/+3)": {"VASP_eV": 2.13, "dft_eV": 2.37, "difference_as_percent_of_the_gap": 4.2}, "(+3/+2)": {"VASP_eV": 3.03, "dft_eV": 3.12, "difference_as_percent_of_the_gap": 1.7}, "(+2/+1)": {"VASP_eV": 3.74, "dft_eV": 3.79, "difference_as_percent_of_the_gap": 0.9}, "(+1/0)": {"VASP_eV": 4.32, "dft_eV": 4.35, "difference_as_percent_of_the_gap": 0.6}, "(0/−1)": {"VASP_eV": 4.96, "dft_eV": 4.89, "difference_as_percent_of_the_gap": -1.2}, "(−1/−2)": {"VASP_eV": 5.01, "dft_eV": 5.05, "difference_as_percent_of_the_gap": 0.8}, "(−2/−4)": {"VASP_eV": 5.48, "dft_eV": 5.47, "difference_as_percent_of_the_gap": -0.1}}, "formation_energy_from_the_elements_in_mid_gap": {"VASP_eV": 5.14, "dft_eV": 5.08, "difference_as_percent": -1.1}, "search_by_charge": {"+6": "It found no state more than 0.05 eV lower.", "+5": "It found no state more than 0.05 eV lower.", "+4": "It found no state more than 0.05 eV lower.", "+3": "It found no state more than 0.05 eV lower.", "+2": "It found no state more than 0.05 eV lower.", "+1": "It found no state more than 0.05 eV lower.", "0": "It found no state more than 0.05 eV lower.", "−1": "It found no state more than 0.05 eV lower.", "−2": "It found no state more than 0.05 eV lower.", "−4": "It found no state more than 0.05 eV lower."}}, "g0w0": {"method": "Our DFT code ran G₀W₀ from r²SCAN, without spin–orbit coupling, on the host's own cell, with a k-mesh of 3×3×3, and on the defect's closed shells, with the supercell's 72 sites and one k-point. A closed shell's quasiparticle gives the level with the atoms held, and our own code corrects that for the cell's size, taking its charge as a point. VASP's energy of the relaxation that follows is added where an electron leaves, and subtracted where one arrives. A level that takes several electrons at once is the mean of its steps. These levels weren't converged in the cell's size or checked against measurements, and a d or f level can depend strongly on the functional from which G₀W₀ starts.", "host's_gap_eV": 6.11, "levels": {"(+6/+5)": {"r²SCAN's_level_as_percent_of_HSE06's_gap": 23, "G₀W₀'s_level_above_its_valence_band_eV": 1.41, "as_percent_of_its_gap": 23, "steps": [{"from_charge": 6, "to_charge": 5, "G₀W₀'s_level_with_the_atoms_held_eV": 3.14, "r²SCAN's_relaxation_energy_eV": 1.31, "change_in_a_larger_supercell_eV": -0.42, "doubt": "The guest has a host atom's site at a charge of +6 but not at +5, so this relaxation energy includes that rearrangement."}]}, "(+5/+4)": {"r²SCAN's_level_as_percent_of_HSE06's_gap": 33, "G₀W₀'s_level_above_its_valence_band_eV": 2.06, "as_percent_of_its_gap": 34, "steps": [{"from_charge": 4, "to_charge": 5, "G₀W₀'s_level_with_the_atoms_held_eV": 0.8, "r²SCAN's_relaxation_energy_eV": 1.1, "change_in_a_larger_supercell_eV": 0.16}]}, "(+4/+3)": {"r²SCAN's_level_as_percent_of_HSE06's_gap": 37, "G₀W₀'s_level_above_its_valence_band_eV": 2.24, "as_percent_of_its_gap": 37, "steps": [{"from_charge": 4, "to_charge": 3, "G₀W₀'s_level_with_the_atoms_held_eV": 3.61, "r²SCAN's_relaxation_energy_eV": 1.25, "change_in_a_larger_supercell_eV": -0.12}]}, "(+3/+2)": {"r²SCAN's_level_as_percent_of_HSE06's_gap": 53, "G₀W₀'s_level_above_its_valence_band_eV": 3.22, "as_percent_of_its_gap": 53, "steps": [{"from_charge": 2, "to_charge": 3, "G₀W₀'s_level_with_the_atoms_held_eV": 2.35, "r²SCAN's_relaxation_energy_eV": 0.86, "change_in_a_larger_supercell_eV": 0.01}]}, "(+2/+1)": {"r²SCAN's_level_as_percent_of_HSE06's_gap": 66, "G₀W₀'s_level_above_its_valence_band_eV": 3.94, "as_percent_of_its_gap": 65, "steps": [{"from_charge": 2, "to_charge": 1, "G₀W₀'s_level_with_the_atoms_held_eV": 5.3, "r²SCAN's_relaxation_energy_eV": 1.36, "change_in_a_larger_supercell_eV": 0.01}]}, "(+1/0)": {"r²SCAN's_level_as_percent_of_HSE06's_gap": 76, "G₀W₀'s_level_above_its_valence_band_eV": 4.47, "as_percent_of_its_gap": 73, "steps": [{"from_charge": 0, "to_charge": 1, "G₀W₀'s_level_with_the_atoms_held_eV": 3.54, "r²SCAN's_relaxation_energy_eV": 0.92, "change_in_a_larger_supercell_eV": 0.02}]}, "(−1/−2)": {"r²SCAN's_level_as_percent_of_HSE06's_gap": 88, "G₀W₀'s_level_above_its_valence_band_eV": 5.26, "as_percent_of_its_gap": 86, "steps": [{"from_charge": -2, "to_charge": -1, "G₀W₀'s_level_with_the_atoms_held_eV": 4.42, "r²SCAN's_relaxation_energy_eV": 0.81, "change_in_a_larger_supercell_eV": 0.03}]}, "(−2/−4)": {"r²SCAN's_level_as_percent_of_HSE06's_gap": 96, "G₀W₀'s_level_above_its_valence_band_eV": 5.83, "as_percent_of_its_gap": 95, "steps": [{"from_charge": -2, "to_charge": -3, "G₀W₀'s_level_with_the_atoms_held_eV": 6.6, "r²SCAN's_relaxation_energy_eV": 0.47, "change_in_a_larger_supercell_eV": -0.06}, {"from_charge": -4, "to_charge": -3, "G₀W₀'s_level_with_the_atoms_held_eV": 4.75, "r²SCAN's_relaxation_energy_eV": 0.69, "change_in_a_larger_supercell_eV": 0.17}]}}}}, "HSE06": {"method": {"name": "HSE06 supercell at one k-point, with the atoms relaxed from where r²SCAN left them after a search in PBEsol, and from the structures that were supplied afterwards, and corrected for its size, with r²SCAN's changes of energy in a larger supercell of 144 atoms", "program": "Our DFT code, after the semilocal runs in VASP 6.6.1, with our own scripts for the search, the relaxations and the size correction", "known_error": "As it's run here, against 9 measured levels of interstitials (all in Si or Ge), this method was 0.13 eV off on average, or 12% of the gap (28% at worst), where guessing mid-gap is 26% off. Any that it didn't find in the gap (2) count as at its edge. That missed our pass mark, since it lacked over a fifth of the levels. It gave no value for 1 more. As it's run here, against 33 measured levels of 4d and 5d metals on a site (21 in Si or Ge), this method was 0.12 eV off on average, or 10% of the gap (32% at worst), and mostly too high, where guessing mid-gap is 26% off. Any that it didn't find in the gap (6) count as at its edge. That passed our mark. The tests of the method as it's run here weren't blind: the calculation, and our rules for which values count, were refined after results on those cases had been seen, though nothing was fitted to them."}, "values": {"host_band_gap_eV": 5.72, "stable_charges": [6, 5, 4, 3, 2, 1, 0, -1, -2, -4], "further_charges_may_be_stable": true, "transition_levels": [{"charges": "+6/+5", "above_valence_band_eV": 1.48, "below_conduction_band_eV": 4.25}, {"charges": "+5/+4", "above_valence_band_eV": 1.89, "below_conduction_band_eV": 3.84}, {"charges": "+4/+3", "above_valence_band_eV": 2.32, "below_conduction_band_eV": 3.41}, {"charges": "+3/+2", "above_valence_band_eV": 3.16, "below_conduction_band_eV": 2.56}, {"charges": "+2/+1", "above_valence_band_eV": 3.87, "below_conduction_band_eV": 1.85}, {"charges": "+1/0", "above_valence_band_eV": 4.46, "below_conduction_band_eV": 1.26}, {"charges": "0/-1", "above_valence_band_eV": 5.08, "below_conduction_band_eV": 0.64}, {"charges": "-1/-2", "above_valence_band_eV": 5.14, "below_conduction_band_eV": 0.59}, {"charges": "-2/-4", "above_valence_band_eV": 5.58, "below_conduction_band_eV": 0.14}], "capture_of_a_carrier": {"charge_before": 2, "captures": "hole", "zero_phonon_line_eV": 3.16, "relaxation_energy_eV": 0.89, "mean_phonon_energy_meV": 59, "huang_rhys_factor": 15.2, "classical_barrier_to_nonradiative_capture_eV": 1.44, "emission_peak_if_radiative_eV": 2.27, "emission_width_at_300_K_eV": 0.6}}}, "DD-RSH-CAM": {"method": {"name": "DD-RSH-CAM supercell at one k-point, with the atoms relaxed from where r²SCAN left them after a search in PBEsol, and from the structures that were supplied afterwards, and corrected for its size, with r²SCAN's changes of energy in a larger supercell of 144 atoms", "program": "Our DFT code, after the semilocal runs in VASP 6.6.1, with our own scripts for the search, the relaxations and the size correction", "known_error": "As it's run here, against 9 measured levels of interstitials (all in Si or Ge), this method was 0.23 eV off on average, or 20% of the gap (54% at worst), and mostly too high, where guessing mid-gap is 26% off. Any that it didn't find in the gap (2) count as at its edge. That missed our pass mark, since it lacked over a fifth of the levels. It gave no value for 1 more. As it's run here, against 31 measured levels of 4d and 5d metals on a site (21 in Si or Ge), this method was 0.17 eV off on average, or 13% of the gap (32% at worst), and mostly too high, where guessing mid-gap is 25% off. Any that it didn't find in the gap (6) count as at its edge. That passed our mark. It gave no value for 2 more. The tests of the method as it's run here weren't blind: the calculation, and our rules for which values count, were refined after results on those cases had been seen, though nothing was fitted to them."}, "values": {"host_band_gap_eV": 6.84, "stable_charges": [6, 5, 4, 3, 2, 1, 0, -1, -2, -4], "further_charges_may_be_stable": true, "transition_levels": [{"charges": "+6/+5", "above_valence_band_eV": 2.17, "below_conduction_band_eV": 4.68}, {"charges": "+5/+4", "above_valence_band_eV": 2.66, "below_conduction_band_eV": 4.19}, {"charges": "+4/+3", "above_valence_band_eV": 2.85, "below_conduction_band_eV": 3.99}, {"charges": "+3/+2", "above_valence_band_eV": 3.91, "below_conduction_band_eV": 2.93}, {"charges": "+2/+1", "above_valence_band_eV": 4.53, "below_conduction_band_eV": 2.31}, {"charges": "+1/0", "above_valence_band_eV": 5.27, "below_conduction_band_eV": 1.58}, {"charges": "0/-1", "above_valence_band_eV": 5.91, "below_conduction_band_eV": 0.93}, {"charges": "-1/-2", "above_valence_band_eV": 5.93, "below_conduction_band_eV": 0.92}, {"charges": "-2/-4", "above_valence_band_eV": 6.35, "below_conduction_band_eV": 0.5}], "capture_of_a_carrier": {"charge_before": 2, "captures": "hole", "zero_phonon_line_eV": 3.91, "relaxation_energy_eV": 0.96, "mean_phonon_energy_meV": 61, "huang_rhys_factor": 15.6, "classical_barrier_to_nonradiative_capture_eV": 2.27, "emission_peak_if_radiative_eV": 2.95, "emission_width_at_300_K_eV": 0.63}}}}, "agreement": "The functionals r²SCAN, HSE06 and DD-RSH-CAM agree that this defect can turn positive (a donor level) or negative (an acceptor level), and that it is stable at a charge of +6, +5, +4, +3, +2, +1, 0, −1, −2 and −4. A level counts here however deep it is, and needn't dope the crystal. Further charges may be stable in each. Of the levels that can be compared, (+6/+5) differs most: r²SCAN, HSE06 and DD-RSH-CAM put it 23%, 26% and 32% of the way up their gaps, and differ by 9% of the gap. These results aren't independent: they share the structures that were supplied, the hybrids otherwise start from r²SCAN's structures and spins, or from each other's, and try no other charge, and r²SCAN takes HSE06's band edges.", "formation_energy_from_the_elements_in_mid_gap": {"about": "The guest comes from its element at 0 K, and any atom that it replaces returns to its own, so no compound limits their chemical potentials. The Fermi level is in the middle of HSE06's gap, and each method has its own lowest charge there. The elements have r²SCAN's structures and magnetic orders in each method, but for weak moments and moves worth under 0.05 eV, and any change that r²SCAN found in a larger supercell is added in each. Unless it's noted otherwise, the r²SCAN and rev-vdW-DF2 values are VASP's, shifted by our DFT code's difference from it on single points in r²SCAN. The HSE06 value comes from the same code and supercells as its levels, with no dispersion forces. The rev-vdW-DF2 value comes from single points in VASP on r²SCAN's structures and spins, at each charge within 0.5 eV of the lowest in r²SCAN. HSE06's and rev-vdW-DF2's formation energies haven't been checked against measurements. The charge in mid-gap is +3 in r²SCAN, +3 in HSE06, +2 in rev-vdW-DF2. HSE06's value rests on elemental W, and a hybrid is poorly suited to a metal with partly filled d bands.", "r²SCAN": {"program": "VASP, shifted towards our DFT code", "charge": 3, "energy_eV": 5.08}, "HSE06": {"program": "our DFT code", "charge": 3, "energy_eV": 5.03, "by_charge_with_fermi_level_at_valence_band_top_eV": {"+6": -9.24, "+5": -7.76, "+4": -5.87, "+3": -3.55, "+2": -0.39, "+1": 3.48, "0": 7.94, "−1": 13.02, "−2": 18.16, "−4": 29.32}}, "rev-vdW-DF2": {"program": "VASP, shifted towards our DFT code", "charge": 2, "energy_eV": 5.19}, "agreement": {"on_the_sign": "they agree", "spread_eV": 0.16, "spread_as_percent_of_the_mean_size": 3}}, "explaining_quantities": {"about": "These are for the first supercell, and the charges that came out stable, except those whose energy is only an estimate. Each functional relaxes from the last one's structure, and stops once it's predicted to gain under 8 meV more (16 in r²SCAN, after its first step), so distances may be a few hundredths of an Å off its own minimum, or still the last one's. One k-point can split bonds that should be equal, by as much as 6% for a soft centre in a narrow gap, and so a splitting of that size doesn't show a real distortion. A guest's move off its site may be false too. Orbitals are Kohn–Sham ones at the supercell's one k-point, which misses the band edges, and count from that functional's own valence-band top with no correction for the cell's charge, so they aren't transition levels. The nearest atoms needn't all be bonded.", "host_band_edges_on_r²SCAN's_structure_with_the_mean_potentials_aligned": {"r²SCAN": {"valence_band_top_eV": 0.0, "conduction_band_bottom_eV": 4.55}, "HSE06": {"valence_band_top_eV": -0.7, "conduction_band_bottom_eV": 4.98}}, "host_static_permittivity_in_r²SCAN_principal_values": [14.6, 18.2, 20.1], "r²SCAN": {"moments_and_shares": "within VASP's atomic spheres", "by_charge": {"+6": {"no_atom_moved_in_this_functional": true, "nearest_atoms_Å": {"O": [1.82, 1.83, 1.92, 1.95, 2.05]}, "largest_move_of_a_host_atom_Å": 3.03, "the_cell's_moment_μB": 0, "highest_filled_orbital": {"eV": -0.19, "percent_on_the_guest": 0}, "lowest_empty_orbital": {"eV": 2.79, "percent_on_the_guest": 70}}, "+5": {"nearest_atoms_Å": {"O": [1.92, 1.95, 1.97, 2.0, 2.03, 2.16, 2.24]}, "largest_move_of_a_host_atom_Å": 0.59, "the_cell's_moment_μB": 1, "moment_on_the_guest_μB": 0.66, "highest_filled_orbital": {"eV": 1.02, "percent_on_the_guest": 53}, "lowest_empty_orbital": {"eV": 2.28, "percent_on_the_guest": 57}}, "+4": {"is_settled": false, "nearest_atoms_Å": {"O": [1.87, 1.88, 2.03, 2.03, 2.17, 2.21]}, "largest_move_of_a_host_atom_Å": 0.47, "the_cell's_moment_μB": 0, "highest_filled_orbital": {"eV": 1.4, "percent_on_the_guest": 58}, "lowest_empty_orbital": {"eV": 2.91, "percent_on_the_guest": 68}}, "+3": {"nearest_atoms_Å": {"O": [2.05, 2.06, 2.07, 2.08, 2.13, 2.15, 2.31], "Hf": [2.5]}, "largest_move_of_a_host_atom_Å": 0.56, "the_cell's_moment_μB": 1, "moment_on_the_guest_μB": 0.66, "highest_filled_orbital": {"eV": 1.85, "percent_on_the_guest": 57}, "lowest_empty_orbital": {"eV": 3.18, "percent_on_the_guest": 57}}, "+2": {"nearest_atoms_Å": {"O": [2.07, 2.09, 2.14, 2.15, 2.16, 2.23, 2.29], "Hf": [2.51]}, "largest_move_of_a_host_atom_Å": 0.46, "the_cell's_moment_μB": 0, "highest_filled_orbital": {"eV": 2.42, "percent_on_the_guest": 60}, "lowest_empty_orbital": {"eV": 4.28, "percent_on_the_guest": 51}}, "+1": {"nearest_atoms_Å": {"O": [2.1, 2.12, 2.15, 2.2, 2.21, 2.22], "Hf": [2.57]}, "largest_move_of_a_host_atom_Å": 0.42, "the_cell's_moment_μB": 1, "moment_on_the_guest_μB": 0.76, "highest_filled_orbital": {"eV": 2.5, "percent_on_the_guest": 69}, "lowest_empty_orbital": {"eV": 4.09, "percent_on_the_guest": 57}}, "0": {"nearest_atoms_Å": {"O": [2.11, 2.15, 2.17, 2.22, 2.24, 2.26], "Hf": [2.57]}, "largest_move_of_a_host_atom_Å": 0.48, "the_cell's_moment_μB": 0, "highest_filled_orbital": {"eV": 3.13, "percent_on_the_guest": 59}, "lowest_empty_orbital": {"eV": 4.82, "percent_on_the_guest": 1}}, "-1": {"nearest_atoms_Å": {"O": [2.12, 2.13, 2.15, 2.17, 2.3], "Hf": [2.54, 2.57]}, "largest_move_of_a_host_atom_Å": 0.33, "the_cell's_moment_μB": 1, "moment_on_the_guest_μB": 0.75, "highest_filled_orbital": {"eV": 3.59, "percent_on_the_guest": 44}, "lowest_empty_orbital": {"eV": 4.54, "percent_on_the_guest": 34}}, "-2": {"nearest_atoms_Å": {"O": [2.13, 2.15, 2.2, 2.23, 2.26], "Hf": [2.55, 2.56]}, "largest_move_of_a_host_atom_Å": 0.45, "the_cell's_moment_μB": 0, "highest_filled_orbital": {"eV": 3.47, "percent_on_the_guest": 42}, "lowest_empty_orbital": {"eV": 4.8, "percent_on_the_guest": 8}}, "-4": {"nearest_atoms_Å": {"O": [2.11, 2.11, 2.22, 2.23], "Hf": [2.58, 2.62]}, "largest_move_of_a_host_atom_Å": 0.68, "the_cell's_moment_μB": 0, "highest_filled_orbital": {"eV": 3.44, "percent_on_the_guest": 40}, "lowest_empty_orbital": {"eV": 4.79, "percent_on_the_guest": 6}}}}, "HSE06": {"moments_and_shares": "Hirshfeld's and Voronoi's, in our DFT code", "by_charge": {"+6": {"nearest_atoms_Å": {"O": [1.81, 1.81, 1.91, 1.93, 2.03]}, "largest_move_of_a_host_atom_Å": 3.02, "the_cell's_moment_μB": 0, "highest_filled_orbital": {"eV": -0.17, "percent_on_the_guest": 0}, "lowest_empty_orbital": {"eV": 4.14, "percent_on_the_guest": 54}}, "+5": {"nearest_atoms_Å": {"O": [1.9, 1.92, 1.95, 1.98, 2.02, 2.14, 2.23]}, "largest_move_of_a_host_atom_Å": 0.6, "the_cell's_moment_μB": 1, "moment_on_the_guest_μB": 0.57, "highest_filled_orbital": {"eV": 1.27, "percent_on_the_guest": 42}, "lowest_empty_orbital": {"eV": 3.46, "percent_on_the_guest": 42}}, "+4": {"nearest_atoms_Å": {"O": [1.86, 1.86, 2.02, 2.03, 2.17, 2.2]}, "largest_move_of_a_host_atom_Å": 0.48, "the_cell's_moment_μB": 0, "highest_filled_orbital": {"eV": 1.68, "percent_on_the_guest": 48}, "lowest_empty_orbital": {"eV": 4.25, "percent_on_the_guest": 51}}, "+3": {"nearest_atoms_Å": {"O": [2.03, 2.05, 2.05, 2.07, 2.13, 2.14, 2.3], "Hf": [2.51]}, "largest_move_of_a_host_atom_Å": 0.56, "the_cell's_moment_μB": 1, "moment_on_the_guest_μB": 0.61, "highest_filled_orbital": {"eV": 2.22, "percent_on_the_guest": 45}, "lowest_empty_orbital": {"eV": 4.43, "percent_on_the_guest": 41}}, "+2": {"nearest_atoms_Å": {"O": [2.05, 2.08, 2.13, 2.14, 2.15, 2.24, 2.29], "Hf": [2.54]}, "largest_move_of_a_host_atom_Å": 0.46, "the_cell's_moment_μB": 0, "highest_filled_orbital": {"eV": 2.81, "percent_on_the_guest": 48}, "lowest_empty_orbital": {"eV": 5.51, "percent_on_the_guest": 35}}, "+1": {"nearest_atoms_Å": {"O": [2.09, 2.11, 2.14, 2.19, 2.2, 2.22], "Hf": [2.59]}, "largest_move_of_a_host_atom_Å": 0.41, "the_cell's_moment_μB": 1, "moment_on_the_guest_μB": 0.67, "highest_filled_orbital": {"eV": 2.93, "percent_on_the_guest": 57}, "lowest_empty_orbital": {"eV": 5.37, "percent_on_the_guest": 40}}, "0": {"nearest_atoms_Å": {"O": [2.1, 2.14, 2.15, 2.21, 2.25, 2.25], "Hf": [2.59]}, "largest_move_of_a_host_atom_Å": 0.47, "the_cell's_moment_μB": 0, "highest_filled_orbital": {"eV": 3.63, "percent_on_the_guest": 48}, "lowest_empty_orbital": {"eV": 5.99, "percent_on_the_guest": 1}}, "-1": {"nearest_atoms_Å": {"O": [2.11, 2.12, 2.13, 2.17, 2.3], "Hf": [2.55, 2.58]}, "largest_move_of_a_host_atom_Å": 0.34, "the_cell's_moment_μB": 1, "moment_on_the_guest_μB": 0.73, "highest_filled_orbital": {"eV": 4.14, "percent_on_the_guest": 34}, "lowest_empty_orbital": {"eV": 5.73, "percent_on_the_guest": 18}}, "-2": {"nearest_atoms_Å": {"O": [2.12, 2.14, 2.19, 2.22, 2.26], "Hf": [2.56, 2.57]}, "largest_move_of_a_host_atom_Å": 0.46, "the_cell's_moment_μB": 0, "highest_filled_orbital": {"eV": 4.0, "percent_on_the_guest": 33}, "lowest_empty_orbital": {"eV": 5.95, "percent_on_the_guest": 6}}, "-4": {"nearest_atoms_Å": {"O": [2.11, 2.11, 2.21, 2.22], "Hf": [2.58, 2.62]}, "largest_move_of_a_host_atom_Å": 0.69, "the_cell's_moment_μB": 0, "highest_filled_orbital": {"eV": 3.9, "percent_on_the_guest": 32}, "lowest_empty_orbital": {"eV": 5.92, "percent_on_the_guest": 5}}}}, "DD-RSH-CAM": {"moments_and_shares": "Hirshfeld's and Voronoi's, in our DFT code", "by_charge": {"+6": {"nearest_atoms_Å": {"O": [1.79, 1.79, 1.88, 1.89, 2.02]}, "largest_move_of_a_host_atom_Å": 2.98, "the_cell's_moment_μB": 0, "highest_filled_orbital": {"eV": -0.14, "percent_on_the_guest": 0}, "lowest_empty_orbital": {"eV": 5.33, "percent_on_the_guest": 55}}, "+5": {"nearest_atoms_Å": {"O": [1.89, 1.92, 1.95, 1.97, 2.03, 2.12, 2.22]}, "largest_move_of_a_host_atom_Å": 0.61, "the_cell's_moment_μB": 1, "moment_on_the_guest_μB": 0.6, "highest_filled_orbital": {"eV": 1.33, "percent_on_the_guest": 44}, "lowest_empty_orbital": {"eV": 4.58, "percent_on_the_guest": 42}}, "+4": {"nearest_atoms_Å": {"O": [1.85, 1.85, 2.01, 2.01, 2.16, 2.19]}, "largest_move_of_a_host_atom_Å": 0.49, "the_cell's_moment_μB": 0, "highest_filled_orbital": {"eV": 1.84, "percent_on_the_guest": 49}, "lowest_empty_orbital": {"eV": 5.37, "percent_on_the_guest": 51}}, "+3": {"nearest_atoms_Å": {"O": [2.04, 2.04, 2.06, 2.06, 2.13, 2.13, 2.29], "Hf": [2.51]}, "largest_move_of_a_host_atom_Å": 0.57, "the_cell's_moment_μB": 1, "moment_on_the_guest_μB": 0.64, "highest_filled_orbital": {"eV": 2.51, "percent_on_the_guest": 47}, "lowest_empty_orbital": {"eV": 5.57, "percent_on_the_guest": 40}}, "+2": {"nearest_atoms_Å": {"O": [2.05, 2.08, 2.12, 2.14, 2.14, 2.24, 2.28], "Hf": [2.52]}, "largest_move_of_a_host_atom_Å": 0.46, "the_cell's_moment_μB": 0, "highest_filled_orbital": {"eV": 3.1, "percent_on_the_guest": 49}, "lowest_empty_orbital": {"eV": 6.67, "percent_on_the_guest": 33}}, "+1": {"nearest_atoms_Å": {"O": [2.08, 2.1, 2.13, 2.18, 2.2, 2.21], "Hf": [2.59]}, "largest_move_of_a_host_atom_Å": 0.39, "the_cell's_moment_μB": 1, "moment_on_the_guest_μB": 0.7, "highest_filled_orbital": {"eV": 3.14, "percent_on_the_guest": 59}, "lowest_empty_orbital": {"eV": 6.55, "percent_on_the_guest": 37}}, "0": {"nearest_atoms_Å": {"O": [2.09, 2.14, 2.15, 2.21, 2.24, 2.24], "Hf": [2.58]}, "largest_move_of_a_host_atom_Å": 0.44, "the_cell's_moment_μB": 0, "highest_filled_orbital": {"eV": 4.0, "percent_on_the_guest": 49}, "lowest_empty_orbital": {"eV": 7.11, "percent_on_the_guest": 1}}, "-1": {"nearest_atoms_Å": {"O": [2.1, 2.12, 2.13, 2.16, 2.32], "Hf": [2.53, 2.57]}, "largest_move_of_a_host_atom_Å": 0.33, "the_cell's_moment_μB": 1, "moment_on_the_guest_μB": 0.81, "highest_filled_orbital": {"eV": 4.63, "percent_on_the_guest": 33}, "lowest_empty_orbital": {"eV": 6.86, "percent_on_the_guest": 15}}, "-2": {"nearest_atoms_Å": {"O": [2.11, 2.14, 2.18, 2.22, 2.26], "Hf": [2.55, 2.56]}, "largest_move_of_a_host_atom_Å": 0.44, "the_cell's_moment_μB": 0, "highest_filled_orbital": {"eV": 4.41, "percent_on_the_guest": 33}, "lowest_empty_orbital": {"eV": 7.06, "percent_on_the_guest": 6}}, "-4": {"nearest_atoms_Å": {"O": [2.11, 2.11, 2.2, 2.22], "Hf": [2.57, 2.62]}, "largest_move_of_a_host_atom_Å": 0.68, "the_cell's_moment_μB": 0, "highest_filled_orbital": {"eV": 4.3, "percent_on_the_guest": 32}, "lowest_empty_orbital": {"eV": 7.03, "percent_on_the_guest": 6}}}}}, "structure": {"host": {"relaxed_in": "r²SCAN", "relaxed_by": "our DFT code", "cell": {"a": 5.113, "b": 5.182, "c": 5.295, "beta": 99.47}, "sites": [["Hf", "4e", 0.2237, 0.0419, 0.2917], ["O", "4e", 0.052, 0.7423, 0.5215], ["O", "4e", 0.4299, 0.1661, 0.6561]], "starting_structure": "a measured one from the Crystallography Open Database"}, "defect_in_r²SCAN": {"supercell_vectors_Å": [[5.978, -5.182, -5.23], [5.978, 5.182, -5.23], [3.385, 0.0, 10.441]], "the_16_nearest_atoms_from_the_guest_by_charge_Å": {"+6": [["O", -1.45, 1.08, -0.2], ["O", -0.95, -1.38, 0.73], ["O", -0.45, -0.57, -1.78], ["O", 0.83, 1.27, 1.23], ["O", 1.78, -0.84, -0.56], ["O", 1.24, 1.62, -1.2], ["O", 1.3, -1.07, 1.87], ["Hf", 2.9, 0.04, 1.25], ["Hf", -2.38, 0.42, -2.17], ["Hf", -0.32, -2.17, 2.73], ["Hf", 0.53, -2.24, -2.67], ["Hf", 2.78, 0.51, -2.17], ["O", -1.2, 1.97, -2.76], ["Hf", 2.28, -2.75, 0.47], ["Hf", 2.24, 2.81, 0.4], ["O", -2.01, 1.93, 2.34]], "+5": [["O", -1.2, 1.42, 0.5], ["O", -0.72, -1.11, 1.42], ["O", 1.48, 1.17, -0.57], ["O", -0.28, -1.72, -0.98], ["O", -0.72, 0.58, -1.81], ["O", 0.93, 0.84, 1.76], ["O", 1.86, -1.24, -0.13], ["Hf", 1.2, -0.43, -2.22], ["Hf", 0.6, 2.78, 0.82], ["Hf", 0.6, -2.79, 0.85], ["Hf", -2.67, -0.02, 1.35], ["Hf", 2.88, 0.0, 1.28], ["O", 1.59, -1.63, 2.44], ["Hf", -2.0, 2.27, -1.41], ["O", -3.03, -1.43, -0.15], ["Hf", 0.12, -0.44, 3.43]], "+4, not settled": [["O", 0.22, 0.8, 1.68], ["O", -0.2, -0.81, -1.68], ["O", -0.55, -1.75, 0.88], ["O", 0.56, 1.74, -0.89], ["O", -1.91, 1.03, 0.0], ["O", 1.95, -1.05, -0.01], ["Hf", -2.0, -0.31, 1.69], ["Hf", 2.0, 0.3, -1.69], ["Hf", 1.39, 2.56, 1.09], ["Hf", -1.38, -2.56, -1.09], ["O", -2.89, -1.32, -0.06], ["O", 2.89, 1.32, 0.06], ["Hf", -1.25, 2.82, -1.14], ["Hf", 1.26, -2.83, 1.13], ["O", -1.86, 1.35, -2.55], ["O", 1.87, -1.35, 2.55]], "+3": [["O", -0.76, -1.2, 1.47], ["O", -1.22, 1.59, 0.49], ["O", 1.56, 1.22, -0.6], ["O", -0.28, -1.76, -1.07], ["O", -0.67, 0.64, -1.92], ["O", 0.92, 0.87, 1.74], ["O", 1.92, -1.26, -0.24], ["Hf", 1.16, -0.4, -2.18], ["Hf", -2.52, 0.0, 1.23], ["Hf", 0.58, -2.72, 0.76], ["Hf", 0.58, 2.78, 0.72], ["Hf", 2.85, 0.03, 1.18], ["O", 1.63, -1.59, 2.37], ["Hf", -1.95, 2.26, -1.47], ["O", -3.04, -1.44, -0.22], ["Hf", 0.12, -0.44, 3.36]], "+2": [["O", 0.82, 1.23, -1.44], ["O", -1.55, -1.23, 0.68], ["O", 1.3, -1.63, -0.47], ["O", 0.36, 1.78, 1.16], ["O", -0.88, -0.93, -1.73], ["O", 0.7, -0.67, 2.01], ["O", -1.86, 1.29, 0.34], ["Hf", -1.08, 0.41, 2.22], ["Hf", 2.52, 0.01, -1.1], ["Hf", -0.5, 2.7, -0.65], ["Hf", -0.5, -2.77, -0.63], ["Hf", -2.76, -0.04, -1.07], ["O", -1.58, 1.57, -2.28], ["Hf", -0.06, 0.44, -3.3], ["Hf", 1.99, -2.23, 1.53], ["O", 3.12, 1.46, 0.31]], "+1": [["O", 1.35, 1.28, -0.97], ["O", -1.13, -1.27, 1.26], ["O", -1.43, 1.6, 0.15], ["O", -0.6, -1.61, -1.39], ["O", 0.85, 1.21, 1.64], ["O", 1.71, -1.27, -0.6], ["Hf", 0.76, -0.27, -2.44], ["Hf", 0.27, -2.63, 0.39], ["Hf", 2.59, 0.12, 0.84], ["Hf", -2.71, 0.05, 0.85], ["O", 1.38, -1.46, 2.04], ["Hf", 0.3, 2.85, 0.35], ["O", -0.98, 0.87, -2.62], ["Hf", -0.18, -0.38, 3.02], ["O", -1.89, 0.75, 2.69], ["O", -3.34, -1.38, -0.59]], "0": [["O", 1.34, 1.29, -0.99], ["O", -1.16, -1.33, 1.23], ["O", -1.43, 1.63, 0.12], ["O", -0.59, -1.61, -1.42], ["O", 1.73, -1.28, -0.65], ["O", 0.88, 1.28, 1.64], ["Hf", 0.74, -0.26, -2.45], ["Hf", 0.3, -2.6, 0.39], ["Hf", 2.55, 0.07, 0.84], ["Hf", -2.67, 0.04, 0.82], ["Hf", 0.31, 2.84, 0.33], ["Hf", -0.14, -0.39, 2.88], ["O", 1.51, -1.54, 2.06], ["O", -0.98, 0.88, -2.69], ["O", -1.88, 0.74, 2.67], ["Hf", -2.18, 2.27, -1.86]], "-1": [["O", 0.42, 1.22, -1.69], ["O", 0.93, -1.72, -0.84], ["O", 0.17, -0.72, 2.01], ["O", -0.23, 1.9, 1.03], ["O", -2.01, -1.06, 0.35], ["Hf", -1.6, 0.47, 1.92], ["Hf", 2.16, 0.08, -1.38], ["Hf", -1.02, 2.54, -0.84], ["Hf", 1.56, -2.11, 1.19], ["Hf", -0.95, -2.63, -0.92], ["O", -1.55, -1.13, -2.35], ["O", -2.72, 1.54, 0.19], ["O", 2.8, 1.58, 0.03], ["Hf", -3.07, 0.04, -1.3], ["O", -0.16, -3.24, 0.95], ["O", 3.27, -1.05, 0.26]], "-2": [["O", -0.63, -1.34, 1.52], ["O", -1.0, 1.8, 0.63], ["O", 0.17, -1.85, -1.16], ["O", -0.28, 0.76, -2.08], ["O", 1.89, 1.15, -0.48], ["Hf", -2.24, 0.0, 1.21], ["Hf", 1.5, -0.38, -2.04], ["Hf", 0.95, -2.49, 0.69], ["Hf", 0.88, 2.69, 0.81], ["Hf", -1.61, 2.2, -1.36], ["O", 2.67, -1.45, -0.36], ["O", 1.62, 1.34, 2.3], ["Hf", 0.39, -0.3, 3.09], ["Hf", 2.96, 0.04, 1.16], ["O", -2.86, -1.51, -0.19], ["O", -1.35, 0.66, 3.03]], "-4": [["O", -0.88, -1.6, 1.06], ["O", 1.67, 0.81, -1.02], ["O", -1.49, 1.59, 0.39], ["O", 1.24, 0.9, 1.62], ["Hf", 0.57, 2.51, 0.25], ["Hf", -2.51, -0.34, 0.68], ["Hf", 0.84, -0.7, -2.43], ["Hf", 0.6, -2.74, 0.03], ["Hf", 2.73, -0.38, 0.61], ["Hf", 0.07, -0.76, 2.75], ["Hf", -1.74, 1.61, -1.71], ["O", -1.71, 0.22, 2.64], ["O", 1.74, -1.85, 1.9], ["O", 2.42, -1.91, -0.83], ["O", -0.57, 0.63, -3.08], ["O", -0.06, -2.51, -1.98]]}}}, "notes": {"on all the methods": ["Charges from +6 to −4 were calculated, in a supercell of 72 atoms whose images lie 9.5 Å apart. There, at one mean-value k-point, away from Γ, VASP relaxed 179 defect structures with PBEsol, and then, with r²SCAN, the best at each charge that the defect held. A relaxation stops, often at its first step in the second functional, once it is predicted to gain under 4 meV more in the first or 8 meV in the second (16 after its first step), and that gain is counted. One that runs out of steps may have up to 50 meV left. The size correction (after Kumagai and Oba) uses a static permittivity of 15 to 20 by axis. Of the structures in PBEsol, 108 began from random places, at charges of +6, +5, +4, +3, +2, +1, 0, −1 and −2, and three of these came to no usable end. Where PBEsol left other forms near the best there, the lowest few were relaxed in r²SCAN too. Last, ten in PBEsol began from the best structure of a nearby charge. That stage, with its finds carried to nearby charges, lowered the first supercell's own state by 0.07 eV at +4, 0.15 eV at +2 and 0.19 eV at −1. Since the first supercell's size can decide between close structures, two more of them, at charges of +6 and +4, were relaxed in r²SCAN in a larger one too. No clearly lower state came of that. After all that, three more structures were supplied, since other runs of ours suggested a lower state or a further stable charge. At −3 and −4 there were two from a separate search of ours for the same defect, in r²SCAN and HSE06, whose moves of the atoms were copied from a wider supercell. At +6 there was one that we had reached by relaxations, at this charge or others, from a structure that our searches by DFT had found for another guest in this crystal. Each was relaxed in r²SCAN in the first supercell and, if it was sound there, in the larger one, which decides. That lowered r²SCAN's own state by 0.37 eV at +6. At −3 and −4 it gave the only state that the defect holds by itself in r²SCAN. This study's search in PBEsol hadn't reached −3 and −4. Each form that we had reached so was also tried in PBEsol at any nearby charge where it seemed promising, and only the best were supplied.", "But for what was supplied, only its likeliest places and some random ones were calculated, so a lower one may have been missed.", "A guest that takes a host atom's site, and leaves that atom between the others, can count as this defect too, but the search often misses such forms. The values aren't compared with those of the two as separate defects, which may cost less.", "At a charge of +6 it has in effect taken one Hf's site in the first supercell, so the atom without a site is the host's.", "Only the nearest neighbours are listed, so longer bonds may be left out.", "Every value leaves out spin–orbit coupling, which in r²SCAN hardly changes the host's gap. It is strong in the 5d shell of W, so any level or spin that involves that shell is less sure.", "The host was relaxed with its symmetry kept. On a coarser k-mesh that both codes took, VASP's gap with the supercell's PAW files differs from our DFT code's in HSE06 by −0.087 eV (−1.5%), and in DD-RSH-CAM by −0.165 eV (−2.4%). The conduction-band bottom is set by our DFT code's gap, so depths below it from VASP's cells would change by as much against VASP's own.", "DD-RSH-CAM's share of exact exchange comes from the electronic permittivity in r²SCAN, and wasn't made self-consistent. Fitted to the screening in the random-phase approximation on r²SCAN's bands, its inverse range is 1.51 Å⁻¹.", "The search can still miss a lower structure. In 91 settled defects of a random sample, twelve further random starting structures at each charge that they held lowered the least energy at some Fermi level by over 0.1 eV in 11, in r²SCAN's first supercell. The median of those falls was 0.4 eV (17% of the gap), and the largest 1.9 eV. Counting unstable charges too, 27 of 424 states fell by over 0.1 eV. This record's values include no such further random structures.", "At a charge of +4, +2 and −1, the stage with random starts replaced the search's earlier state, for a gain of under 0.5 eV. That earlier state may not have gone on to any larger supercell or hybrid, where it could be the lower. ", "To scale any error here, 0.1 eV is 1.8% of this crystal's gap in HSE06. The tests and other runs of ours that the methods' notes cite mostly used earlier builds of the programs."], "on r²SCAN": ["In r²SCAN the two codes differ on the level (+6/+5) by 0.23 eV, or 4% of the gap.", "In r²SCAN the two codes differ on the level (+4/+3) by 0.24 eV, or 4% of the gap.", "Aligned by the mean electrostatic potential, HSE06's valence-band top lies 0.70 eV below r²SCAN's, and its conduction-band bottom 0.43 eV above r²SCAN's, whose gap is 4.55 eV with the supercell's settings. Unless it is said below, a deep level stays put while those edges move, so its depth changes by that edge's shift.", "With r²SCAN, VASP also relaxed the states that are stable or nearly so in a larger supercell, of 144 atoms whose images lie 12.4 Å apart, and corrected them likewise. That changed their energies by +0.33 eV at +6, −0.09 eV at +5, +0.07 eV at +4, −0.05 eV at +3, −0.04 eV at +2, −0.03 eV at +1, −0.01 eV at 0, +0.03 eV at −1, +0.06 eV at −2, 0.00 eV at −3 and +0.16 eV at −4. The results include those changes, while the structures and the relaxation that follows a capture are the first cell's. Any other charge takes the change of the nearest one that was repeated. Counting from the valence-band top, the first cell alone gave (+6/+4) at 1.75 eV; (+4/+3) at 2.25 eV; (+3/+2) at 3.02 eV; (+2/+1) at 3.72 eV; (+1/0) at 4.30 eV; (0/−1) at 4.92 eV; (−1/−2) at 4.97 eV; (−2/−4) at 5.43 eV. A still larger cell might move (+6/+5), (+5/+4) and (+4/+3) by up to as much again, either way.", "The level (−2/−4) takes more than one electron at once (negative U), and there the charge −3 lies 0.14 eV higher.", "At a charge of +4, it has 6 O at 1.87 to 2.21 Å. At a charge of +3, with one unpaired electron and 73% of the atoms' spin on one W, it has 7 O at 2.05 to 2.31 Å. At a charge of +5, with one unpaired electron and 67% of the atoms' spin on one W, it has 7 O at 1.92 to 2.24 Å. At a charge of +2, it has 7 O at 2.07 to 2.29 Å and 1 Hf at 2.51 Å. At a charge of +6, it has 5 O at 1.82 to 2.05 Å, and one Hf atom has moved 3.0 Å away from it.", "At a charge of +2 the defect can capture a hole from the valence-band top, which frees 3.03 eV. The atoms then move, by 2.3 amu^½ Å in mass-weighted distance, and give 0.86 eV to phonons, so the emission peaks at 2.17 eV. Of that relaxation, 0.37 eV is the correction for the cell's size, mostly for the ions' polarisation beyond it. The motion and its forces are only those within the cell. By the forces that set off that motion, the phonons' mean energy is 59 meV, and so the Huang–Rhys factor is 15. That makes the band 0.53 eV wide at half its height in the cold, and 0.59 eV at 300 K. The two states' parabolas cross 1.4 eV up, which is the classical barrier to capture without light. Any error in HSE06's gap passes into these energies. Stiff modes rule the phonons' mean energy, so the Huang–Rhys factor is a lower bound. This isn't the light of a transition within W's own d or f shells, which wasn't calculated. The hole is taken from its band's edge, though by this method it first traps itself in this crystal, by 0.40 eV, which would lower the zero-phonon line by as much. In our tests of an earlier version of this method in GaN, emission peaks were 0.15 to 0.9 eV too low, or 4 to 26% of its gap.", "Where W has a partly filled d or f shell, its levels are less sure, since r²SCAN misplaces such a shell. The spin isn't settled, since in the first supercell, with two unpaired electrons the charge of +4 lies only about 0.08 eV higher than with none. That near the conduction-band bottom, and at so high a charge, (−2/−4) may not lie in the gap at all, given the error of the correction for the cell's size. At a charge of +6 the correction for the cell's size is 4.3 eV. It takes the charge as a point, and hasn't been tested here at so high a charge, so what rests on that state is less sure than usual. The study stops at a charge of −4, though the defect may have room for more electrons. So a level may be missing, and the formation energy too high where the Fermi level is high.", "With the Fermi level less than 1.49 eV above the valence-band top its energy is below zero, so it would form until it had pushed the Fermi level back.", "The size correction reaches 4.3 eV in the first supercell, so the energy at a charge of +6, +5, +4 and +3 is less sure. The level (−2/−4) lies inside r²SCAN's own conduction band, and would leave the gap if it moved with that edge to HSE06's. The charges +4 and −1 are stable by 0.12 eV at most, which is within this method's error, so they may not all be stable. Its structure at a charge of +1, 0, −1, −2 and −4 isn't described here, and may differ by bonds that are broken or made. HSE06 often makes so wide a gap too narrow, by a few tenths of an eV or, in the widest, by over 2 eV, so levels may lie further from one edge or both than is given, and one just inside the true gap may be missed. The edges' error also passes into the formation energies of charged states, and of those with a shallow or localised carrier.", "The chemical potentials rest on energies at 0 K in r²SCAN, by our DFT code, of the elements, the host and any competing phases, each relaxed within its symmetry and searched for lower magnetic states in small cells. Those phases were picked from lists of known and predicted crystals by earlier calculations and learned potentials' estimates, so one may have been missed. Unmeasured cells that seem to be only the host with a little of the guest weren't counted."], "on HSE06": ["Our DFT code then relaxed the perfect cell and 14 of the defect's structures in HSE06, on the same lattice. The perfect cell's atoms hardly moved. The valence-band top and the gap of 5.72 eV are HSE06's by our DFT code for the crystal's own cell, whose atoms were relaxed likewise, but on a k-mesh and with its symmetry kept. That widened the gap by 0.04 eV.", "At each structure's end our DFT code searched for a lower electronic state, with the net spin free. The atoms were held in that search, so it can miss a state that is lower only once they have moved. For the states that count it found none more than 0.03 eV lower.", "Last, this hybrid relaxed the defect straight from each supplied structure. At +6, −3 and −4 that gave the state that counts, whose gain on relaxing is from there.", "With r²SCAN, VASP also relaxed the states that are stable or nearly so in a larger supercell, of 144 atoms whose images lie 12.4 Å apart, and corrected them likewise. That changed their energies by +0.33 eV at +6, −0.09 eV at +5, +0.07 eV at +4, −0.05 eV at +3, −0.04 eV at +2, −0.03 eV at +1, −0.01 eV at 0, +0.03 eV at −1, +0.06 eV at −2, 0.00 eV at −3 and +0.16 eV at −4. HSE06 wasn't run in that cell, and its energies at those charges are given the same changes. A still larger cell might move a level by up to as much again, either way. Any other charge takes the change of the nearest one that was repeated.", "As the Fermi level rises through the gap, the defect's charge goes from +6 to +5, then +4, then +3, then +2, then +1, then 0, then −1, then −2, then −4. (+6/+5) lies 1.48 eV above the valence-band top and 4.25 eV below the conduction-band bottom. (+5/+4) lies 1.89 eV above the valence-band top and 3.84 eV below the conduction-band bottom. (+4/+3) lies 2.32 eV above the valence-band top and 3.41 eV below the conduction-band bottom. (+3/+2) lies 3.16 eV above the valence-band top and 2.56 eV below the conduction-band bottom. (+2/+1) lies 3.87 eV above the valence-band top and 1.85 eV below the conduction-band bottom. (+1/0) lies 4.46 eV above the valence-band top and 1.26 eV below the conduction-band bottom. (0/−1) lies 5.08 eV above the valence-band top and 0.64 eV below the conduction-band bottom. (−1/−2) lies 5.14 eV above the valence-band top and 0.59 eV below the conduction-band bottom. (−2/−4) lies 5.58 eV above the valence-band top and 0.14 eV below the conduction-band bottom. It takes more than one electron at once (negative U), and there the charge −3 lies 0.19 eV higher.", "Counting from the valence-band top, the study from r²SCAN's energies, in HSE06's gap of 5.68 eV on r²SCAN's structure, has (+6/+5) at 1.33 eV; (+5/+4) at 1.90 eV; (+4/+3) at 2.13 eV; (+3/+2) at 3.03 eV; (+2/+1) at 3.74 eV; (+1/0) at 4.32 eV; (0/−1) at 4.96 eV; (−1/−2) at 5.01 eV; (−2/−4) at 5.48 eV.", "At a charge of +4, it has 6 O at 1.86 to 2.20 Å. At a charge of +5, with one unpaired electron and 57% of the atoms' spin on one W, it has 7 O at 1.90 to 2.23 Å. At a charge of +3, with one unpaired electron and 61% of the atoms' spin on one W, it has 7 O at 2.03 to 2.30 Å. At a charge of +6, it has 5 O at 1.81 to 2.03 Å, and one Hf atom has moved 3.0 Å away from it. At a charge of +2, it has 7 O at 2.05 to 2.29 Å.", "The defect's own relaxation in HSE06 gained 0.03 eV at +6, 0.04 eV at +5, 0.03 eV at +4, 0.02 eV at +3, 0.03 eV at +2, 0.02 eV at +1, 0.02 eV at 0, 0.02 eV at −1, 0.02 eV at −2, 0.41 eV at −3 and 0.66 eV at −4.", "At a charge of +2 the defect can capture a hole from the valence-band top, which frees 3.16 eV. The atoms then move, by 2.4 amu^½ Å in mass-weighted distance, and give 0.89 eV to phonons, so the emission peaks at 2.27 eV. Of that relaxation, 0.37 eV is the correction for the cell's size, mostly for the ions' polarisation beyond it. The motion and its forces are only those within the cell. By the forces that set off that motion, the phonons' mean energy is 59 meV, and so the Huang–Rhys factor is 15. That makes the band 0.54 eV wide at half its height in the cold, and 0.60 eV at 300 K. The two states' parabolas cross 1.4 eV up, which is the classical barrier to capture without light. Any error in HSE06's gap passes into these energies. Stiff modes rule the phonons' mean energy, so the Huang–Rhys factor is a lower bound. This isn't the light of a transition within W's own d or f shells, which wasn't calculated. This hybrid's light, as it's calculated here, wasn't checked against measurement.", "Where W has a partly filled d or f shell, its levels are less sure, since its starting structures and spins come mostly from semilocal functionals, and a hybrid too can misplace such a shell. That near the conduction-band bottom, and at so high a charge, (−2/−4) may not lie in the gap at all, given the error of the correction for the cell's size. At a charge of +6 the correction for the cell's size is 3.1 eV. It takes the charge as a point, and hasn't been tested here at so high a charge, so what rests on that state is less sure than usual. The study stops at a charge of −4, though the defect may have room for more electrons. So a level may be missing where the Fermi level is high.", "The charge −1 is stable by only 0.03 eV, which is within this method's error, so it may not be stable at all. HSE06 often makes so wide a gap too narrow, by a few tenths of an eV or, in the widest, by over 2 eV, so levels may lie further from one edge or both than is given, and one just inside the true gap may be missed."], "on DD-RSH-CAM": ["Our DFT code then relaxed the perfect cell and 14 of the defect's structures in DD-RSH-CAM, on the same lattice. The perfect cell's atoms moved by up to 0.02 Å, which gained 0.04 eV, and the defect's structures were given the same moves beforehand. The valence-band top and the gap of 6.84 eV are DD-RSH-CAM's by our DFT code for the crystal's own cell, whose atoms were relaxed likewise, but on a k-mesh and with its symmetry kept. That widened the gap by 0.09 eV. DD-RSH-CAM's share of exact exchange falls from 100% at short range to 22% at long range, which is the inverse of the crystal's electronic permittivity, and is half way between at 0.3 Å. Where a band edge is made of d levels whose shell isn't full, DD-RSH-CAM's gap can be far too wide: by 1 to 3 eV in the monoxides from MnO to NiO (Liu et al., 2020, J. Phys.: Condens. Matter 32, 015502). In our tests it is 0.7 eV too wide in TiO₂, whose shell is empty, and in LiCoO₂, whose cobalt has no moment, it is 6.5 eV where HSE06 gives 4.2.", "At each structure's end our DFT code searched for a lower electronic state, with the net spin free. The atoms were held in that search, so it can miss a state that is lower only once they have moved. For the states that count it found none more than 0.03 eV lower.", "Last, this hybrid relaxed the defect straight from each supplied structure. At +6, −3 and −4 that gave the state that counts, whose gain on relaxing is from there.", "With r²SCAN, VASP also relaxed the states that are stable or nearly so in a larger supercell, of 144 atoms whose images lie 12.4 Å apart, and corrected them likewise. That changed their energies by +0.33 eV at +6, −0.09 eV at +5, +0.07 eV at +4, −0.05 eV at +3, −0.04 eV at +2, −0.03 eV at +1, −0.01 eV at 0, +0.03 eV at −1, +0.06 eV at −2, 0.00 eV at −3 and +0.16 eV at −4. DD-RSH-CAM wasn't run in that cell, and its energies at those charges are given the same changes. A still larger cell might move a level by up to as much again, either way. Any other charge takes the change of the nearest one that was repeated.", "As the Fermi level rises through the gap, the defect's charge goes from +6 to +5, then +4, then +3, then +2, then +1, then 0, then −1, then −2, then −4. (+6/+5) lies 2.17 eV above the valence-band top and 4.68 eV below the conduction-band bottom. (+5/+4) lies 2.66 eV above the valence-band top and 4.19 eV below the conduction-band bottom. (+4/+3) lies 2.85 eV above the valence-band top and 3.99 eV below the conduction-band bottom. (+3/+2) lies 3.91 eV above the valence-band top and 2.93 eV below the conduction-band bottom. (+2/+1) lies 4.53 eV above the valence-band top and 2.31 eV below the conduction-band bottom. (+1/0) lies 5.27 eV above the valence-band top and 1.58 eV below the conduction-band bottom. (0/−1) lies 5.91 eV above the valence-band top and 0.93 eV below the conduction-band bottom. (−1/−2) lies 5.93 eV above the valence-band top and 0.92 eV below the conduction-band bottom. (−2/−4) lies 6.35 eV above the valence-band top and 0.50 eV below the conduction-band bottom. It takes more than one electron at once (negative U), and there the charge −3 lies 0.20 eV higher.", "Counting from the valence-band top, the study from r²SCAN's energies, in HSE06's gap of 5.7 eV, has (+6/+5) at 1.33 eV; (+5/+4) at 1.90 eV; (+4/+3) at 2.13 eV; (+3/+2) at 3.03 eV; (+2/+1) at 3.74 eV; (+1/0) at 4.32 eV; (0/−1) at 4.96 eV; (−1/−2) at 5.01 eV; (−2/−4) at 5.48 eV. That puts (+6/+5) 4.35 eV, (+5/+4) 3.79 eV, (+4/+3) 3.55 eV, (+3/+2) 2.66 eV, (+2/+1) 1.95 eV, (+1/0) 1.37 eV, (0/−1) 0.73 eV, (−1/−2) 0.68 eV and (−2/−4) 0.20 eV below HSE06's conduction-band bottom.", "At a charge of +4, it has 6 O at 1.85 to 2.19 Å. At a charge of +5, with one unpaired electron and 61% of the atoms' spin on one W, it has 7 O at 1.89 to 2.22 Å. At a charge of +3, with one unpaired electron and 63% of the atoms' spin on one W, it has 7 O at 2.04 to 2.29 Å. At a charge of +6, it has 5 O at 1.79 to 2.02 Å, and one Hf atom has moved 3.0 Å away from it. At a charge of +2, it has 7 O at 2.05 to 2.28 Å.", "The defect's own relaxation in DD-RSH-CAM gained 0.13 eV at +6, 0.08 eV at +5, 0.07 eV at +4, 0.05 eV at +3, 0.04 eV at +2, 0.04 eV at +1, 0.03 eV at 0, 0.03 eV at −1, 0.03 eV at −2, 0.41 eV at −3 and 0.67 eV at −4.", "At a charge of +2 the defect can capture a hole from the valence-band top, which frees 3.91 eV. The atoms then move, by 2.4 amu^½ Å in mass-weighted distance, and give 0.96 eV to phonons, so the emission peaks at 2.95 eV. Of that relaxation, 0.39 eV is the correction for the cell's size, mostly for the ions' polarisation beyond it. The motion and its forces are only those within the cell. By the forces that set off that motion, the phonons' mean energy is 61 meV, and so the Huang–Rhys factor is 16. That makes the band 0.57 eV wide at half its height in the cold, and 0.63 eV at 300 K. The two states' parabolas cross 2.3 eV up, which is the classical barrier to capture without light. Any error in DD-RSH-CAM's gap passes into these energies. Stiff modes rule the phonons' mean energy, so the Huang–Rhys factor is a lower bound. This isn't the light of a transition within W's own d or f shells, which wasn't calculated. This hybrid's light, as it's calculated here, wasn't checked against measurement.", "Where W has a partly filled d or f shell, its levels are less sure, since its starting structures and spins come mostly from semilocal functionals, and a hybrid too can misplace such a shell. At a charge of +6 the correction for the cell's size is 3.0 eV. It takes the charge as a point, and hasn't been tested here at so high a charge, so what rests on that state is less sure than usual. The study stops at a charge of −4, though the defect may have room for more electrons. So a level may be missing where the Fermi level is high.", "The charges +4 and −1 are stable by 0.09 eV at most, which is within this method's error, so they may not all be stable."]}, "run_times": ["HSE06 single point, with a search for lower states, in our DFT code (72 atoms): 380 s on 8 vCPUs (AMD EPYC).", "HSE06 relaxation, with a search for lower states, in our DFT code, 8 runs (72 to 73 atoms): 234 to 3,041 s each on 8 vCPUs (AMD EPYC, AMD EPYC 9755, Intel Xeon).", "HSE06 band edges of the host in our DFT code (12 atoms): 18 s on 16 vCPUs (AMD EPYC).", "HSE06 relaxation of the host's own cell in our DFT code (12 atoms): 77 s on 8 vCPUs (AMD EPYC).", "HSE06 band edges of the host in our DFT code (12 atoms): 34 s on 8 vCPUs (AMD EPYC).", "HSE06 relaxation, with a search for lower states, in our DFT code, 8 runs (73 atoms): 24 to 45 s each on one H200.", "DD-RSH-CAM single point, with a search for lower states, in our DFT code (72 atoms): 658 s on 8 vCPUs (AMD EPYC).", "DD-RSH-CAM relaxation, with a search for lower states, in our DFT code, 8 runs (72 to 73 atoms): 457 to 6,073 s each on 8 vCPUs (AMD EPYC, AMD EPYC 9755, Intel Xeon).", "DD-RSH-CAM band edges of the host in our DFT code (12 atoms): 44 s on 16 vCPUs (AMD EPYC).", "DD-RSH-CAM relaxation of the host's own cell in our DFT code (12 atoms): 110 s on 8 vCPUs (AMD EPYC).", "DD-RSH-CAM band edges of the host in our DFT code (12 atoms): 155 s on 8 vCPUs (Intel Xeon).", "DD-RSH-CAM relaxation, with a search for lower states, in our DFT code, 8 runs (73 atoms): 31 to 69 s each on one H200.", "HSE06 single point, with a search for lower states, in our DFT code (73 atoms): 19 s on one H200.", "DD-RSH-CAM single point, with a search for lower states, in our DFT code (73 atoms): 45 s on one H200.", "HSE06 single point of a reference in our DFT code (1 atoms): 19 s on 8 vCPUs (AMD EPYC).", "r²SCAN single point, with a search for lower states, in our DFT code, 11 runs (72 to 73 atoms): 57 to 433 s each on 8 vCPUs (AMD EPYC, AMD EPYC 9755, Intel Xeon).", "r²SCAN single point of a reference in our DFT code (1 atoms): 4 s on 8 vCPUs (AMD EPYC).", "G₀W₀ of the host in our DFT code (12 atoms): 7 s on 32 vCPUs (AMD EPYC).", "G₀W₀ of a doped supercell in our DFT code, 6 runs (73 atoms): 61 to 131 s each on 16 vCPUs (AMD EPYC, Intel Xeon)."]}